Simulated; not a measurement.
{"material": "amorphous Al₇₃Si₂₇ oxynitride with 43% N", "family": "amorphous high-κ oxides", "design": {"base": "Al", "second": "Si", "second_percent": 27, "third": null, "third_percent": 0, "fourth": null, "fourth_percent": 0, "nitrogen": 43}, "nominal_atomic_percent": {"Al": 31.12, "N": 24.67, "O": 32.7, "Si": 11.51}, "method": "One cell of this glass, which learned potentials quenched from the melt and DFT then relaxed. One cell's values scatter about the glass's. Springs kept the hot anions from pairing. So fast a quench leaves more disorder than a real glass has, and the composition may really crystallise or unmix. VASP then calculated the cells in r²SCAN+rVV10 at one k-point, without spin. A cell counts as relaxed if no force is over 0.15 eV/Å. A learned potential proposes how the ions follow a strain or a field, and directions in which it slides are pinned. That can leave one cell's modulus a fifth too high. The moduli are Voigt's averages, an upper bound. Neighbours are counted within 1.32 times the cation's usual distance to its three nearest anions, and their means are over the cations. The mean bond length averages each kind of bond's median. The formation energy is from the elements' crystals and molecules, whose runs had their own cutoff and k-meshes, with no correction. The electrons' responses are plain r²SCAN's. The spectrum is of independent electrons on a finer mesh, with the empty bands raised by HSE06's shift. Tauc's line is fitted where α is 30,000 to 200,000 per cm, and no gap is given where it ends well below the cells' lowest transitions. The index is at 633 nm, from ε∞ in a finite field, with that spectrum's dispersion.", "check_against_measurements": {"summary": "Against measurements on dense films and bulk glasses of oxides and oxynitrides, this method's mean error, and its root-mean-square error in a change, were: density 1% low and 5% (45 cases); Young's modulus 18% low and 21% (29 cases); index 1% high and 3% (34 cases); dielectric constant κ 3% low and 37% (76 cases); Tauc gap 13% low and 23% (31 cases, and 1 with no value). Over amorphous materials of all sorts, they were 1% high and 2% for 50 bond lengths, and 1% high and 13% for 53 coordination numbers. No formation energy or thermal conductivity was compared.", "properties": {"density": {"bar": "met", "least_change_taken_as_resolved": "12%"}, "Young's modulus": {"bar": "missed, with an error in a change of 21% (23% among films), against a bar of 11% and 64% for predicting no change", "least_change_taken_as_resolved": "26%"}, "refractive index": {"bar": "missed, with an error in a change of 4.1% among films, against a bar of 3.5% and 19% for predicting no change", "least_change_taken_as_resolved": "7%"}, "dielectric constant κ": {"bar": "missed, with an error in a change of 37% (45% among films), against a bar of 15% and 90% for predicting no change", "least_change_taken_as_resolved": "57%"}, "Tauc gap": {"bar": "missed, with an error in a change of 23%, against a bar of 9% and 39% for predicting no change", "least_change_taken_as_resolved": "26%"}, "mean bond length": {"bar": "missed, with an error in a change of 2.7% among films, against a bar of 2% and 22% for predicting no change", "least_change_taken_as_resolved": "4%"}, "mean coordination number": {"bar": "missed, with an error in a change of 13% (15% among films), against a bar of 10% and 69% for predicting no change", "least_change_taken_as_resolved": "17%"}}}, "atoms_in_the_cell": {"Al": 31, "N": 25, "O": 33, "Si": 12}, "density_g_per_cm3": 2.897, "youngs_modulus_gpa": 157.753, "mean_coordination": 4.163, "mean_bond_length_angstrom": 1.8, "formation_energy_ev_per_atom": -2.232, "bulk_modulus_gpa": 108.842, "shear_modulus_gpa": 62.678, "failures": [], "structure_from_the_learned_potential": {"cubic_cell_side_angstrom": 10.568, "positions_angstrom": {"Al": [[7.075, 9.699, 5.917], [7.454, 6.543, 4.131], [3.291, 5.884, 7.011], [8.814, 3.698, 3.064], [2.488, 5.34, 3.994], [0.962, 9.828, 4.501], [0.501, 4.348, 2.029], [1.573, 8.579, 7.591], [9.093, 9.443, 8.499], [9.552, 8.341, 5.516], [1.147, 7.528, 2.772], [5.008, 6.663, 4.957], [1.751, 3.373, 6.502], [6.884, 3.147, 8.329], [4.124, 3.489, 4.829], [7.231, 3.503, 5.063], [4.132, 2.935, 7.846], [6.12, 5.898, 7.426], [10.099, 2.316, 4.774], [10.232, 0.309, 6.6], [3.143, 8.817, 1.024], [8.561, 3.124, 0.141], [1.401, 4.704, 8.964], [0.465, 7.401, 10.26], [5.44, 0.433, 8.433], [8.831, 4.783, 7.737], [8.423, 5.975, 1.206], [5.449, 7.792, 1.874], [0.175, 10.364, 9.976], [3.426, 3.176, 1.643], [8.747, 8.709, 3.022]], "N": [[1.584, 0.738, 0.098], [3.842, 5.326, 5.24], [0.735, 3.047, 9.31], [6.37, 0.375, 10.12], [5.563, 4.453, 8.575], [1.688, 5.737, 2.313], [4.685, 7.0, 7.435], [0.34, 8.76, 8.995], [0.044, 2.501, 6.592], [2.739, 4.274, 7.815], [6.605, 3.12, 0.107], [1.791, 6.918, 6.935], [10.032, 0.655, 8.435], [9.227, 4.349, 1.425], [8.339, 2.275, 4.132], [10.473, 8.513, 3.749], [5.79, 9.676, 7.228], [8.697, 3.263, 8.832], [8.769, 9.621, 6.67], [1.678, 6.003, 10.17], [4.176, 1.679, 0.899], [6.765, 5.996, 0.167], [4.281, 9.097, 2.444], [9.296, 6.829, 10.429], [4.101, 4.606, 0.657]], "O": [[7.79, 6.197, 8.155], [0.685, 9.369, 6.235], [8.459, 6.969, 2.642], [10.556, 3.51, 3.533], [4.512, 8.417, 5.208], [7.883, 8.285, 4.646], [3.137, 9.307, 7.492], [9.795, 1.897, 0.618], [6.613, 1.425, 2.173], [3.646, 9.759, 10.245], [6.69, 0.2, 4.631], [1.214, 4.827, 5.365], [1.368, 8.324, 1.157], [5.816, 6.802, 3.321], [2.603, 10.154, 4.247], [7.605, 3.993, 6.71], [10.567, 0.664, 4.8], [9.749, 6.632, 5.856], [6.876, 8.7, 1.235], [3.146, 3.638, 3.354], [3.797, 1.351, 8.834], [8.531, 10.39, 2.776], [1.591, 3.16, 1.271], [8.988, 9.918, 10.458], [6.557, 6.253, 5.705], [5.699, 3.02, 4.656], [5.806, 1.987, 7.631], [10.552, 5.151, 7.723], [3.293, 2.559, 6.099], [2.55, 7.541, 3.881], [7.903, 4.825, 4.029], [3.903, 7.18, 0.866], [7.484, 8.516, 9.239]], "Si": [[4.508, 8.628, 7.014], [10.124, 2.353, 8.287], [0.565, 5.998, 6.387], [3.264, 0.76, 10.321], [7.358, 9.638, 0.006], [0.776, 2.21, 0.192], [3.552, 8.914, 3.905], [7.502, 0.883, 3.437], [7.812, 6.912, 9.661], [5.9, 1.616, 0.718], [2.904, 5.853, 0.757], [5.668, 4.631, 10.357]]}}, "structure_relaxed_by_dft": {"cubic_cell_side_angstrom": 10.555, "positions_angstrom": {"Al": [[7.068, 9.662, 5.9], [7.456, 6.539, 4.134], [3.284, 5.878, 7.015], [8.803, 3.688, 3.055], [2.479, 5.35, 3.997], [0.963, 9.824, 4.496], [0.506, 4.333, 2.036], [1.569, 8.577, 7.578], [9.076, 9.419, 8.487], [9.557, 8.338, 5.524], [1.144, 7.522, 2.764], [5.004, 6.647, 4.942], [1.752, 3.363, 6.495], [6.872, 3.142, 8.341], [4.113, 3.486, 4.812], [7.221, 3.516, 5.055], [4.133, 2.938, 7.832], [6.113, 5.892, 7.42], [10.08, 2.309, 4.769], [10.209, 0.317, 6.593], [3.149, 8.809, 1.024], [8.547, 3.115, 0.146], [1.406, 4.694, 8.961], [0.472, 7.398, 10.242], [5.43, 0.432, 8.407], [8.818, 4.778, 7.723], [8.409, 5.97, 1.21], [5.436, 7.788, 1.883], [0.156, 10.351, 9.969], [3.421, 3.162, 1.646], [8.746, 8.703, 3.031]], "N": [[1.576, 0.726, 0.102], [3.832, 5.317, 5.244], [0.737, 3.044, 9.308], [6.359, 0.374, 10.097], [5.548, 4.45, 8.557], [1.68, 5.735, 2.308], [4.678, 6.994, 7.443], [0.336, 8.752, 8.981], [0.045, 2.495, 6.58], [2.74, 4.265, 7.813], [6.596, 3.112, 0.086], [1.782, 6.913, 6.93], [10.013, 0.659, 8.421], [9.221, 4.343, 1.419], [8.319, 2.269, 4.131], [10.467, 8.5, 3.749], [5.788, 9.664, 7.215], [8.685, 3.262, 8.829], [8.753, 9.612, 6.667], [1.693, 6.01, 10.146], [4.17, 1.673, 0.892], [6.764, 5.976, 0.161], [4.276, 9.101, 2.443], [9.291, 6.822, 10.42], [4.096, 4.594, 0.656]], "O": [[7.783, 6.189, 8.144], [0.668, 9.351, 6.221], [8.452, 6.972, 2.64], [10.542, 3.493, 3.529], [4.519, 8.399, 5.201], [7.876, 8.281, 4.651], [3.129, 9.309, 7.461], [9.778, 1.884, 0.616], [6.607, 1.438, 2.165], [3.635, 9.738, 10.217], [6.665, 0.196, 4.629], [1.211, 4.825, 5.363], [1.38, 8.312, 1.158], [5.812, 6.784, 3.316], [2.608, 10.15, 4.269], [7.603, 3.976, 6.7], [10.538, 0.658, 4.789], [9.723, 6.621, 5.867], [6.847, 8.678, 1.221], [3.135, 3.649, 3.344], [3.789, 1.357, 8.819], [8.5, 10.374, 2.762], [1.594, 3.154, 1.27], [8.969, 9.899, 10.449], [6.549, 6.239, 5.7], [5.696, 3.068, 4.584], [5.8, 1.99, 7.617], [10.543, 5.129, 7.724], [3.298, 2.555, 6.086], [2.558, 7.529, 3.869], [7.92, 4.828, 4.028], [3.915, 7.169, 0.871], [7.478, 8.501, 9.222]], "Si": [[4.506, 8.621, 7.009], [10.113, 2.353, 8.282], [0.557, 5.988, 6.39], [3.256, 0.755, 10.304], [7.341, 9.622, 0.004], [0.775, 2.2, 0.197], [3.558, 8.914, 3.907], [7.48, 0.886, 3.437], [7.805, 6.898, 9.652], [5.893, 1.613, 0.706], [2.907, 5.849, 0.754], [5.657, 4.623, 10.337]]}}, "run_times": ["melt and quench on the learned potential PET-MAD-S 1.6 (with VASP's single points, to correct its pressure), 6 runs (96 to 103 atoms): 4,685 to 7,914 s each on 4 vCPUs (AMD EPYC).", "r²SCAN+rVV10 relaxation in VASP, 6 runs (96 to 103 atoms): 225 to 632 s each on 16 vCPUs (AMD EPYC, Intel Xeon).", "r²SCAN response to a field in VASP, 4 runs (96 to 103 atoms): 634 to 928 s each on 16 vCPUs (AMD EPYC).", "r²SCAN+rVV10 force constants in VASP, 4 runs (96 to 103 atoms): 431 to 556 s each on 16 vCPUs (AMD EPYC, Intel Xeon).", "r²SCAN+rVV10 elastic constants in VASP, 6 runs (96 to 103 atoms): 706 to 841 s each on 16 vCPUs (AMD EPYC, Intel Xeon).", "HSE06 levels in VASP, 4 runs (96 to 103 atoms): 75 to 120 s each on 16 vCPUs (AMD EPYC).", "r²SCAN optical spectrum in VASP, 4 runs (96 to 103 atoms): 379 to 617 s each on 16 vCPUs (AMD EPYC, Intel Xeon)."]}